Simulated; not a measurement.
{"formula": "CaMoO3", "space_group": "P2_1/c", "property": "Bader charges", "method": {"name": "r²SCAN+U (U = 2.7 eV on Mo), with Bader's analysis of the density", "program": "our DFT code", "known_error": "In our tests on over 100 crystals, our DFT code's and VASP's mean charges of an element differed by 0.01 e in the median, and by about 0.3 e at most, in perchlorates, where our DFT code's match a calculation with all the electrons."}, "notes": ["A Bader charge is not an oxidation state: in a salt it's usually smaller, and in an alloy it also counts how the atoms share the space.", "Our own script averages the atoms' charges, and gives any maximum of the density on a bond between two like atoms of a non-metal or metalloid to those atoms.", "The remaining notes are on the crystal's structure and ground state.", "The gap in r²SCAN+U may be too narrow, but a U on Mo or W can also open a gap in a crystal that is really a metal.", "r²SCAN+U can choose the wrong magnetic order, or give one to a crystal that really has none.", "With a U, an order of the d orbitals can distort a crystal far more than it really does."], "values": {"mean_charges_e": {"Ca": 1.6, "Mo": 2.33, "O": -1.31}, "mean_basin_volumes_Å3": {"Ca": 11.4, "Mo": 10.4, "O": 12.7}}, "structure": {"cell": {"a": 7.711, "b": 5.466, "c": 5.692, "beta": 90.03}, "sites": [["Ca", "4e", 0.2498, 0.0164, 0.4458], ["Mo", "2a", 0, 0, 0], ["Mo", "2b", 0.5, 0, 0], ["O", "4e", 0.0518, 0.1933, 0.7089], ["O", "4e", 0.2497, 0.5951, 0.5308], ["O", "4e", 0.4514, 0.2037, 0.6957]], "relaxed_in": "r²SCAN+U (U = 2.7 eV on Mo)", "starting_structure": "a measured one from the Crystallography Open Database"}, "ground_state": {"method": "r²SCAN+U", "program": "our DFT code", "energy_above_hull_meV_per_atom": 0, "magnetic_order": "antiferromagnetic"}, "notes_on_the_results": {"notes": ["The remaining notes are on the crystal's structure and ground state.", "The crystal's structure is within 0.1 Å of space group Pnma.", "The crystal's relaxation began in space group Pnma with 20 atoms in the primitive cell, and didn't keep that symmetry."]}, "run_times": {"this_property": ["Our DFT code, r²SCAN+U single point with Bader charges (20 atoms, 160 k-points, spin-polarised): 34 s on 16 vCPUs (AMD EPYC)."]}}